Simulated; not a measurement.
{"formula": "PdAu4In", "space_group": "C2/m", "property": "relaxed structure and formation energy", "method": {"name": "r²SCAN", "program": "dft", "known_error": "On alloys and other crystals with few anions or none in our tests, it missed measured formation enthalpies by 0.05 eV per atom and volumes by 1.5% on average. Its competing phases and elements may have used any of our builds. Put on one zero, their energies agreed within 0.13 meV per atom in nine of ten, but about one magnetic run in fifty ended in another state."}, "notes": ["A learned potential took the relaxation's first steps, and DFT finished it. No distortion of lower symmetry was looked for, except any that an order of spins or orbitals brings, so the crystal may be unstable against one.", "The values with spin–orbit coupling rest on a further run, with no atom moved. All the others leave it out.", "The hull is built from a list of measured and predicted phases of these elements, in the same method. Most of those were relaxed by a learned potential and then loosely by DFT, which in a few left the potential's cell as it was.", "In our tests the cohesive energies of 22 transition metals missed by 0.4 eV per atom on average, and a compound carries its elements' errors in proportion.", "The states at the Fermi level are averaged over about 0.1 eV.", "A label such as Au1 counts that element's sites, in the structure's order.", "The formation energy is relative to fcc Pd (ferromagnetic in r²SCAN, unlike the real metal; the moments lower that metal by about 10 meV per Pd atom), fcc Au and tetragonal In.", "Our list of phases has no other structure of this formula, so none was compared."], "values": {"formation_energy_eV_per_atom": -0.189, "energy_above_hull_meV_per_atom": 20, "cohesive_energy_eV_per_atom": 3.55, "band_gap_eV": 0.0, "states_at_fermi_level_per_eV_per_atom": 0.3, "unenhanced_sommerfeld_coefficient_mJ_per_K2_per_mol_of_atoms": 0.71, "density_g_per_cm3": 15.91, "volume_Å3_per_atom": 17.55, "magnetic_order": "none", "formation_energy_with_spin_orbit_eV_per_atom": -0.191, "band_gap_with_spin_orbit_eV": 0.0, "states_at_fermi_level_with_spin_orbit_per_eV_per_atom": 0.3, "dimensions_of_bonding": 3, "is_polar": false, "nearest_neighbours_Å": {"Au–Au": 2.83, "Pd–In": 2.87}, "neighbours": {"Pd": "2 In at 2.87 Å and 10 Au (4 at 2.87, 4 at 2.95 and 2 at 2.96 Å) [cuboctahedron]", "Au1": "7 Au at 2.83 to 3.00 Å, 2 Pd at 2.87 Å and 3 In (1 at 2.95 and 2 at 2.98 Å) [cuboctahedron]", "Au2": "7 Au at 2.83 to 3.00 Å, 2 In at 2.88 Å and 3 Pd (2 at 2.95 and 1 at 2.96 Å) [cuboctahedron]", "In": "2 Pd at 2.87 Å and 10 Au (4 at 2.88, 2 at 2.95 and 4 at 2.98 Å) [cuboctahedron]"}, "lowest_mixture_of_other_formulas": [{"formula": "PdAu3In", "space_group": "Cmcm", "share_of_atoms": 0.833, "formation_energy_eV_per_atom": -0.251, "structure_is_from": "Alexandria"}, {"formula": "Au", "share_of_atoms": 0.167}], "energy_above_that_mixture_meV_per_atom": 20}, "structure": {"cell": {"a": 9.467, "b": 4.169, "c": 5.734, "beta": 111.51}, "sites": [["Pd", "2a", 0, 0, 0], ["Au", "4i", 0.3343, 0, 0.6695], ["Au", "4i", 0.3351, 0, 0.1628], ["In", "2c", 0, 0, 0.5]], "relaxed_in": "r²SCAN", "before_relaxation": {"source": "a calculated one from the Alexandria database", "space_group": "C2/m", "cell": {"a": 9.427, "b": 4.176, "c": 5.864, "beta": 110.29}, "sites": [["Pd", "2a", 0, 0, 0], ["Au", "4i", 0.3337, 0, 0.6718], ["Au", "4i", 0.3351, 0, 0.1636], ["In", "2c", 0, 0, 0.5]]}}, "notes_on_the_results": {"notes": ["The relaxed crystal is itself among the listed phases, one from Alexandria.", "No lower state came from starting with parallel or opposed spins."]}, "run_times": {"relaxation_and_ground_state": ["The learned potential PET-MAD, first guess at the structure, which DFT may not use (6 atoms): 12 s on 4 vCPUs (AMD EPYC).", "r²SCAN single point, 6 runs (6 atoms): from 10 s (288 k-points, light settings) to 25 s (972 k-points) on 4 vCPUs (AMD EPYC), summing to 96 s.", "r²SCAN single point, 4 runs (12 atoms, 144 k-points, spin-polarised, light settings): 10 to 16 s each on 16 vCPUs (AMD EPYC), summing to 52 s.", "r²SCAN relaxation (6 atoms, 405 k-points, 7 steps): 8 s on 16 vCPUs (AMD EPYC).", "r²SCAN single point with band energies (6 atoms, 480 k-points, bands at 539 k-points): 13 s on 16 vCPUs (AMD EPYC).", "r²SCAN single point with density of states (6 atoms, 240 k-points, 1,920-point k-mesh for the density of states): 8 s on 16 vCPUs (AMD EPYC).", "r²SCAN+SOC single point with density of states (6 atoms, 240 k-points, 1,920-point k-mesh for the density of states): 34 s on 16 vCPUs (AMD EPYC).", "Together these used 38 vCPU-minutes."]}}